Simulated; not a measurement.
{"formula": "CoCr2TiO6", "space_group": "R3", "property": "magnetic ground state among collinear orders", "method": {"name": "r²SCAN+U (U = 2.3 eV on Co, 1 eV on Cr and 1.4 eV on Ti)", "program": "dft", "known_error": "On oxides and halides with a U in our tests, it told rightly whether a magnet has a net moment or is an antiferromagnet in 158 of 184, missed measured ordered moments by 0.3 μB on average, and gave an order to 10 of 11 that really have none. Its competing phases and elements may have used one too. Put on one zero, their energies agreed within 0.13 meV per atom in nine of ten, but about one magnetic run in fifty ended in another state."}, "notes": ["The moments are spins alone, and a site's is that within a sphere whose radius is about 0.4 of its atom's shortest bond.", "A label such as Cr1 counts that element's sites, in the structure's order.", "In our tests on oxides, the gap in r²SCAN with a U missed measured ones by 0.5 eV on average, and was about as often too wide as too narrow."], "caution": "Some of these results are doubtful; see the notes after them.", "values": {"magnetic_order": "ferrimagnetic", "kind_of_order_is_decided_in_this_method": true, "net_moment_μB_per_formula_unit": 3.0, "magnetisation_T": 0.35, "site_moments_μB": {"Co": -2.53, "Cr1": 2.4, "Cr2": 2.47, "O2": -0.03}, "list_of_orders": [{"order": "the ground state's order (spins opposed in all of the Co–Cr1 pairs at 2.86 Å, all of the Co–Cr2 pairs at 2.97 Å, all of the Co–Cr1 pairs at 3.37 Å and none of the Cr1–Cr2 pairs at 3.70 Å)", "energy_meV_per_magnetic_atom": -29}, {"order": "spins opposed in none of the Co–Cr1 pairs at 2.86 Å, all of the Co–Cr2 pairs at 2.97 Å, all of the Co–Cr1 pairs at 3.37 Å and half of the Cr1–Cr2 pairs at 3.70 Å", "energy_meV_per_magnetic_atom": -21}, {"order": "spins opposed in none of the Co–Cr1 pairs at 2.86 Å, none of the Co–Cr2 pairs at 2.97 Å, all of the Co–Cr1 pairs at 3.37 Å and half of the Cr1–Cr2 pairs at 3.70 Å", "energy_meV_per_magnetic_atom": -20}, {"order": "parallel spins", "energy_meV_per_magnetic_atom": 0}]}, "structure": {"cell": {"a": 5.038, "c": 13.668}, "sites": [["Co", "3a", 0, 0, 0], ["Cr", "3a", 0, 0, 0.2089], ["Cr", "3a", 0, 0, 0.7076], ["Ti", "3a", 0, 0, 0.5054], ["O", "9b", -0.0003, 0.3148, 0.1155], ["O", "9b", 0.0472, 0.6844, 0.2772]], "relaxed_in": "r²SCAN+U (U = 2.3 eV on Co, 1 eV on Cr and 1.4 eV on Ti)", "starting_structure": "a calculated one from the Alexandria database"}, "ground_state": {"method": "r²SCAN+U", "program": "dft", "energy_above_hull_meV_per_atom": 56}, "notes_on_the_results": {"notes": ["By their coarse meshes of k-points, the list's energies can be several meV off.", "Spins are opposed in all of the Co–Cr1 pairs at 2.86 Å and in all of the Co–Cr2 pairs at 2.96 Å.", "This is the lowest state found from 17 collinear starts. The list's distances and energies, per Co or Cr atom, are from rougher runs with fewer k-points, on the structure relaxed from parallel spins. With the two compared states relaxed and with the full k-points, this state lies 30 meV per Co or Cr atom below parallel spins. The list leaves out further states, from −19.7 up.", "The electrons with a U may settle in several states, and this is the lowest that a search found in this cell."]}}